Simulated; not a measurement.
{"formula": "NaLi2AcBi2", "space_group": "P-3m1", "property": "refractive index and optical absorption", "method": {"name": "r²SCAN with spin–orbit coupling, by independent particles, with the shift that would give HSE06's gap without the coupling, and without excitons, local fields or phonons", "program": "dft", "known_error": "In our tests it missed 15 measured gaps of compounds of Tl, Pb or Bi by 0.4 eV on average, mostly too low, and eight refractive indices were 4% too high."}, "notes": ["Each transition is smeared by 0.1 eV, which limits how well an onset is placed.", "The remaining notes are on the crystal's structure and ground state.", "Without spin–orbit coupling, the gap in r²SCAN+rVV10 of a compound of Pb, Bi or Po can be far wider than the real one, as it is in PbTe and Bi₂Te₃.", "With spin–orbit coupling a gap in r²SCAN+rVV10 is usually too narrow, so it needn't be nearer the real one than the gap without."], "caution": "Some of these results are doubtful; see the notes after them.", "values": {"refractive_index_at_long_wavelengths": 3.63, "electronic_permittivity": 13.2, "refractive_index_at_589_nm": 3.7, "birefringence_at_long_wavelengths": 0.038, "birefringence_at_589_nm": 0.0, "abbe_number": null, "onset_of_direct_absorption_at_1_per_μm_eV": 0.92, "onset_above_band_gap_eV": 0.74, "onset_of_direct_absorption_at_10_per_μm_eV": 1.27, "direct_absorption_at_589_nm_per_μm": 32, "efficiency_of_an_ideal_solar_cell_0.5_μm_thick_by_direct_absorption_percent": 0.6}, "structure": {"cell": {"a": 4.863, "c": 7.909}, "sites": [["Na", "1a", 0, 0, 0], ["Li", "2d", "1/3", "2/3", 0.1479], ["Ac", "1b", 0, 0, 0.5], ["Bi", "2d", "1/3", "2/3", 0.7576]], "relaxed_in": "r²SCAN+rVV10", "starting_structure": "a calculated one from the Alexandria database"}, "ground_state": {"method": "r²SCAN+rVV10", "program": "dft", "energy_above_hull_meV_per_atom": 0, "magnetic_order": "none"}, "notes_on_the_results": {"notes": ["Every transition is moved up by 0.13 eV, which without the coupling would make the least direct gap 1.38 eV, as in HSE06. The coupling narrows r²SCAN's least direct gap by 0.46 eV, to 0.78 eV, which the shift makes 0.92 eV. It narrows r²SCAN's band gap by 0.51 eV, and the same change turns the 0.68 eV in HSE06 into 0.17 eV.", "Up to 8 eV, the mean ε₂, smoothed by 0.1 eV, has peaks of 12 at 2.3 eV and 12 at 3.8 eV.", "Light of 589 nm lies above the direct gap, so the index there is the real part of a complex one, which we haven't tested and which can change fast with the wavelength. The index doesn't rise from 656 nm to 486, where it is 3.88 and 3.19, so it has no Abbe number.", "Sunlight (AM1.5G) offers 69.0 mA/cm² above the band gap of 0.17 eV, of which a film 500 nm thick on a mirror, with no reflection at its front, absorbs 51.6 by direct transitions. With only the radiative loss of a perfect absorber with that gap, a film's efficiency would be 0.6%. With so indirect a gap a real film also absorbs with a phonon's help, as silicon does, and could be far more efficient.", "Without the coupling, by the same functional and shift, absorption would reach 1 per μm at 1.38 eV, which is 0.70 eV above its band gap of 0.68 eV; at 589 nm the absorption would be 34 per μm and the index 4.27; a film's efficiency would be 12.0%."]}, "run_times": {"this_property": ["r²SCAN single point, 2 runs (6 atoms): 3 s (75 k-points) and 15 s (288 k-points) on 4 vCPUs.", "r²SCAN single point with band energies, 2 runs (6 atoms, 196 k-points): 15 s (bands at 27 k-points) and 32 s (bands at 125 k-points) on 4 vCPUs (Intel Xeon).", "HSE06 single point with band energies (6 atoms, 144 k-points, bands at 1 k-point): 11 s on 16 vCPUs (AMD EPYC).", "r²SCAN+SOC single point with band energies (6 atoms, 144 k-points, with a search for the band edges over many further k-points): 24 s on 16 vCPUs (AMD EPYC).", "r²SCAN+SOC ground state and band symmetries (6 atoms, 144 k-points): 12 s on 16 vCPUs (AMD EPYC).", "r²SCAN+SOC single point with independent-particle optics (6 atoms, 196 k-points, 12,544-point k-mesh for the optics, 84 empty bands): 27 min on 32 vCPUs (Intel Xeon).", "r²SCAN single point with independent-particle optics (6 atoms, 196 k-points, 12,544-point k-mesh for the optics, 42 empty bands): 70 s on 16 vCPUs (AMD EPYC).", "r²SCAN single point with independent-particle optics (6 atoms, 243 k-points, 42 empty bands, k·p interpolation between the k-points): 5.4 min on 4 vCPUs (Intel Xeon).", "Together these used 15 vCPU-hours."]}}